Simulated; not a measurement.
{"formula": "Y2Zn3Ga2", "space_group": "C2/m", "property": "orbital make-up of the electronic states", "method": {"name": "r²SCAN, with Löwdin's projections of the states", "program": "our DFT code", "known_error": "In our tests on 61 crystals, our DFT code and VASP agreed within 0.05 eV on a centre and 1 point on a share nine times in ten, but another choice of orbitals often changes a share by 10 to 60% of itself, and typically moves a centre by 0.1 eV, or by 0.3 for an early metal's d and 0.7 for a metal's p."}, "notes": ["Our DFT code projects the states on free atoms' orbitals, made orthogonal by Löwdin's method, and our own script averages over energy, so counts and shares are approximate.", "A shell's centre is the mean energy of the middle 80% of its filled states, over all its element's atoms, and its marks are the means around their 10% and 90% points. Its count includes its share of the bonds, so a formally empty shell has one too.", "In our tests against measurement (in arXiv:1505.05245 and arXiv:2007.11150), r²SCAN put the d states of Zn and Cd 1.6 to 3.2 eV too high.", "Energies are from the Fermi level, and states are counted down to −17 eV. A shell may have gaps between its marks, so its centre is a mean and needn't be a level. Weight in a distant band can pull a mark far out, and the centre too.", "Densities of states are of both spins, and are converged to about 5%, except beside narrow peaks and in dips. Those at the Fermi level are averaged over about 0.1 eV, so beside a steep edge they take in its tail.", "The rest of the states lies in shells that aren't named, such as most elements' outer s, or in no orbital, as between the atoms. Most metals' empty p shells aren't projected on, so their neighbours' counts and shares take in part of that weight.", "The d shell of Y is wide enough to take in part of the neighbours' states, so its weight in the filled states and at the Fermi level can be too high."], "values": {"filled_shells": {"Y 4d": {"electrons_per_atom": 2.4, "centre_eV": -2.03, "lower_mark_eV": -6.4, "upper_mark_eV": -0.3}, "Zn 3d": {"electrons_per_atom": 9.9, "centre_eV": -7.51, "lower_mark_eV": -8.0, "upper_mark_eV": -7.1}, "Ga 4s": {"electrons_per_atom": 1.3, "centre_eV": -6.52, "lower_mark_eV": -8.9, "upper_mark_eV": -2.8}, "Ga 4p": {"electrons_per_atom": 2.9, "centre_eV": -2.52, "lower_mark_eV": -6.6, "upper_mark_eV": -0.6}}, "states_at_the_fermi_level_per_eV_per_atom": 0.38, "mean_states_per_eV_per_atom_in_ranges_from_the_fermi_level": {"−1.5 to 0 eV": 0.53, "−0.3 to 0 eV": 0.45, "0 to 0.3 eV": 0.35, "0 to 1.5 eV": 0.36}, "shares_at_the_fermi_level_percent": {"Y 4d": 54, "Ga 4p": 23, "Zn 3d": 1, "Ga 4s": 1, "the rest": 20}, "states_at_the_fermi_level_per_eV_per_atom_of_its_element": {"Y 4d": 0.72, "Zn 3d": 0.011, "Ga 4s": 0.015, "Ga 4p": 0.31}}, "structure": {"cell": {"a": 10.433, "b": 4.255, "c": 6.511, "beta": 113.06}, "sites": [["Y", "4i", 0.3473, 0, 0.2343], ["Zn", "2a", 0, 0, 0], ["Zn", "4i", 0.0894, 0, 0.4169], ["Ga", "4i", 0.3515, 0, 0.7494]], "relaxed_in": "r²SCAN", "starting_structure": "a calculated one from the Alexandria database"}, "ground_state": {"method": "r²SCAN", "program": "our DFT code", "energy_above_hull_meV_per_atom": 64, "magnetic_order": "none"}, "notes_on_the_results": {"notes": ["Within 1.5 eV of the Fermi level the density of states, per eV and atom and averaged over about 0.1 eV, is highest (0.69) at −1.30 eV. It stays above half of that from −2.08 to +0.18 eV, which reaches beyond those 1.5 eV. Within 1.5 eV of the Fermi level it is lowest (0.28) at the upper end of that range."]}, "run_times": {"this_property": ["Our DFT code, r²SCAN single point with density of states (7 atoms, 486 k-points, 3,179-point k-mesh for the density of states): 32 s on 16 vCPUs (AMD EPYC)."]}}